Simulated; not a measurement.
{"formula": "La2NiPdO6", "space_group": "C2/m", "property": "band gap", "method": {"name": "HSE06, without phonons or spin–orbit coupling", "program": "dft", "known_error": "In our tests on 44 magnetic insulators of 3d metals, HSE06 missed the measured gap, mostly an edge of absorption, by 0.7 eV on average, and was usually too wide."}, "notes": ["Whether the gap is direct is judged in the zone of the magnetic cell, which is twice as large as the crystal's primitive cell and folds its bands.", "Excitations within a partly filled d shell can absorb light far below this gap.", "The remaining notes are on the crystal's structure and ground state.", "r²SCAN+U can choose the wrong magnetic order, or give one to a crystal that really has none."], "structure": {"cell": {"a": 9.669, "b": 5.509, "c": 5.645, "beta": 125.57}, "sites": [["La", "4i", 0.2501, 0, 0.741], ["Ni", "2a", 0, 0, 0], ["Pd", "2d", 0, 0.5, 0.5], ["O", "4i", 0.2521, 0, 0.1645], ["O", "8j", 0.0509, 0.2505, 0.3028]], "relaxed_in": "r²SCAN+U (U = 2.4 eV on Ni)", "starting_structure": "a calculated one from the Alexandria database"}, "values": {"band_gap_eV": 2.89, "gap_type": "direct", "least_direct_gap_eV": 2.89, "sizes_of_the_largest_moments_within_atomic_spheres_μB": {"Ni": 1.64}}, "ground_state": {"method": "r²SCAN+U", "program": "dft", "energy_above_hull_meV_per_atom": 9, "band_gap_eV": 1.78, "magnetic_order": "antiferromagnetic"}, "notes_on_the_results": {"notes": ["The remaining notes are on the crystal's structure and ground state.", "The crystal lies 9 meV per atom above another structure of this formula, one from Alexandria in space group P2_1/c."]}, "run_times": {"this_property": ["HSE06 single point with band energies (20 atoms, 30 k-points, bands at 8 k-points, spin-polarised): 88 s on 16 vCPUs (AMD EPYC)."]}}